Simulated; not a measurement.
{"formula": "CrGeIrO6", "space_group": "P4_2nm", "property": "refractive index and optical absorption", "method": {"name": "r²SCAN+U by independent particles, moved to HSE06's gap, without excitons, local fields, phonons or spin–orbit coupling", "program": "dft", "known_error": "Our tests don't cover a spectrum that fails its checks."}, "notes": ["The remaining notes are on the crystal's structure and ground state.", "The ground state's two gaps alone don't show whether spin–orbit coupling has inverted the bands.", "The magnetic orders were compared without spin–orbit coupling, which is strong on Ir, and can change which is lowest.", "r²SCAN+U can choose the wrong magnetic order, or give one to a crystal that really has none."], "caution": "Some of these results are doubtful; see the notes after them.", "values": {"refractive_index_at_589_nm": null, "onset_of_direct_absorption_at_1_per_μm_eV": null}, "structure": {"cell": {"a": 4.46, "c": 9.004}, "sites": [["Cr", "2a", 0, 0, 0], ["Ge", "2a", 0, 0, 0.3317], ["Ir", "2a", 0, 0, 0.6654], ["O", "4c", 0.192, 0.192, 0.4948], ["O", "4c", 0.192, 0.192, 0.1698], ["O", "4c", 0.1992, 0.1992, 0.8352]], "relaxed_in": "r²SCAN+U (U = 1 eV on Cr)", "starting_structure": "a calculated one from the Alexandria database"}, "ground_state": {"method": "r²SCAN+U", "program": "dft", "energy_above_hull_meV_per_atom": 18, "magnetic_order": "ferrimagnetic"}, "notes_on_the_results": {"notes": ["The unshifted direct gap is under 0.15 eV. The dipoles grow as one over that gap, and a shift doesn't shrink them, so the absorption near the edge can be far too high. So none of the figures in these notes is given as a value.", "Optical spectrum by independent particles, in the DFT code with r²SCAN+U, without excitons, local fields, phonons or spin–orbit coupling. Every transition is moved up by 0.81 eV, which makes the least direct gap 0.94 eV, as in HSE06. The band gap in HSE06 is 0.91 eV, and without phonons nothing is absorbed between the two.", "The transition across r²SCAN+U's least direct gap, at M, is weak: its Kane energy 2|p|²/m is 0.20 eV, as a mean over polarisations (0.30 across c and 0.00 along c). Both ends of the gap are degenerate there, and the Kane energy is for one state at one end, summed over those at the other. If their numbers differ, that one state is at the end with fewer. The first one at that point whose mean Kane energy is 1 eV or more lies 1.86 eV higher. But absorption is strong just above that gap, from transitions at other k-points, so this one doesn't describe the edge, which is given no Kane energy.", "Averaged over polarisations, absorption reaches 1 per μm (10⁴ cm⁻¹) at 0.94 eV, which is 0.03 eV above the band gap of 0.91 eV, and 10 per μm at 0.96 eV. At 589 nm (2.10 eV) it is 41 per μm.", "The polarisations' onsets lie close together: their spread, from where one reaches 1 per μm to where all do, is 0.07 eV.", "Up to 8 eV, the mean ε₂, smoothed by 0.1 eV, has peaks of 12 at 1.1 eV, 10 at 2.0 eV and 4.2 at 5.2 eV.", "With the ions held, the mean permittivity is 11.04 in the static limit, for a long-wave index of 3.32 and a birefringence of 0.290. At 589 nm the mean refractive index is 2.39 (2.36 across c and 2.45 along c), with a birefringence of 0.083. That photon's energy lies above the direct gap, so the index there is the real part of a complex one, and can change fast with the wavelength. The mean index doesn't rise from 656 nm to 486, where it is 3.36 and 1.78, so it has no Abbe number.", "Sunlight (AM1.5G) offers 52.1 mA/cm² above the band gap of 0.91 eV, of which a film 500 nm thick on a mirror, with no reflection at its front, absorbs 51.6. With only the radiative loss of a perfect absorber with that gap, the film's efficiency would be 29.6%.", "The shift exceeds the gap that it corrects, so the strength of the absorption near the edge is uncertain. In a magnet one shift for all transitions is crude, and those within an ion's own shell, which colour many such crystals, are missing. If p, d or f levels of Ir form a band edge, spin–orbit coupling mixes them, which can brighten a weak or forbidden transition, though not one that parity forbids.", "HSE06 can hold up moments and open a false gap in a compound of a 4d or 5d metal that is really a metal, as many ruthenates and molybdates are.", "The remaining notes are on the crystal's structure and ground state.", "The crystal has moments on Ir, which has no U, and in our tests on such compounds so narrow a gap in r²SCAN+U was typically a seventh of HSE06's."]}, "run_times": {"this_property": ["HSE06 single point with band energies, 4 runs (18 atoms, 75 k-points, spin-polarised): from 60 s (bands at 6 k-points) to 89 s (bands at 8 k-points) on 16 vCPUs, summing to 5.0 min.", "PBEsol+U single point, 6 runs (18 atoms, 16 k-points, spin-polarised): 8 to 13 s each on 4 vCPUs (AMD EPYC), summing to 63 s.", "PBEsol+U search for the lowest filling of the orbitals (18 atoms, 16 k-points, spin-polarised, light settings): 15 s on 4 vCPUs (AMD EPYC).", "r²SCAN+U single point with independent-particle optics (18 atoms, 512 k-points, 147 bands, k·p interpolation between the k-points, spin-polarised): 77 s on 16 vCPUs (AMD EPYC).", "r²SCAN+U single point with independent-particle optics (18 atoms, 512 k-points, 1 k-point for the optics, 41 empty bands, spin-polarised): 46 s on 16 vCPUs (AMD EPYC).", "Together these used 2.0 vCPU-hours."]}}